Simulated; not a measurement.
{"formula": "Cu8Sn", "space_group": "I4/mmm", "property": "plasma frequency and Fermi velocity", "method": {"name": "r²SCAN", "program": "The DFT code and BoltzTraP2 26.3.1", "known_error": "In our tests on 28 metals, its plasma frequencies missed the measured ones by 13% in the median and were mostly too high, most of all in the magnets Fe and FeSn, at 1.7 and 2.6 times the measured."}, "notes": ["BoltzTraP2 interpolated the bands from 457 irreducible k-points. The sums over the Fermi surface are at 300 K, without spin–orbit coupling. The plasma frequency is Drude's, unscreened. All electrons are taken to have one mean free path λ, which isn't calculated. Correlations that make electrons heavier are left out.", "The remaining notes are on the crystal's structure and ground state.", "r²SCAN puts grey tin, the reference for Sn, about 0.1 eV per atom too far below white tin, the metal (against the real difference in Mehl et al., arXiv:2010.07168). So a metal's formation energy can be about 0.1 eV too high for each Sn atom, as our fit to measured intermetallics also finds, with a wide scatter. That changes its energy above the hull only where elemental Sn is a competing phase."], "values": {"plasma_frequency_eV": 7.46, "rms_fermi_velocity_1e5_m_per_s": 9.67, "resistivity_times_mean_free_path_1e-16_ohm_m2": 8.97, "lowest_plasma_frequency_eV": 7.4, "highest_plasma_frequency_eV": 7.57, "resistivity_times_mean_free_path_along_best_axis_1e-16_ohm_m2": 8.41, "resistivity_times_mean_free_path_along_worst_axis_1e-16_ohm_m2": 9.28}, "structure": {"cell": {"a": 7.778, "c": 3.745}, "sites": [["Cu", "8h", 0.3257, 0.3257, 0], ["Cu", "8i", 0.3412, 0, 0], ["Sn", "2a", 0, 0, 0]], "relaxed_in": "r²SCAN", "starting_structure": "a calculated one from the Alexandria database"}, "ground_state": {"method": "r²SCAN", "program": "dft", "energy_above_hull_meV_per_atom": 39, "magnetic_order": "none"}, "notes_on_the_results": {"notes": ["The plasma frequency is 7.40 eV in the ab plane and 7.57 along c, with a root mean square of 7.46. On their own k-mesh, these sums have 0.29 states per eV and atom at the Fermi level.", "The resistivity times λ is 9.28 × 10⁻¹⁶ Ω m² in the ab plane and 8.41 along c, with a harmonic mean of 8.97."]}, "run_times": {"this_property": ["r²SCAN single point with band energies (9 atoms, 375 k-points, bands at 78 k-points): 13 s on 4 vCPUs (AMD EPYC).", "r²SCAN single point with band energies, 4 runs (9 atoms, 375 k-points): from 8 s (bands at 210 k-points) to 15 s (bands at 457 k-points) on 16 vCPUs (AMD EPYC), summing to 47 s.", "BoltzTraP2, band interpolation and Boltzmann transport, 3 runs (9 atoms, 5 bands): from 10 s (457 irreducible k-points) to 12 s (210 irreducible k-points) on 4 vCPUs (AMD EPYC), summing to 34 s.", "Together these used 16 vCPU-minutes."]}}